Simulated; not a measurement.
{"fragment": "CH3N", "formula": "CH3N", "face": "C54-TiSi₂(111)", "about": "Part of a network of reactions for the thermal atomic layer deposition of TiSi2 on itself. The slab was cut from the crystal at rev-vdW-DF2's lattice (a = 4.805, b = 8.267, c = 8.541 Å), and is 6.9 Å thick, with its lowest 42% of atoms held and Si outermost. In rev-vdW-DF2 it had the lowest surface energy of 26 endings of 9 low-index faces that aren't polar, each in its smallest cell, at chemical potentials midway between those of the film's equilibria with its two neighbouring solids. In rev-vdW-DF2's tests of this slab with Cl, CO and an adatom, a finer k-mesh than the energies' moved an energy of adsorption by up to 0.01 eV (1.1%), a wider cell (where the site was the same) by 0.006 eV (0.5%), and more held layers by 0.04 eV (3.5%), where the percentages are of those energies' mean size. The film is taken to be this form of the crystal, though it may grow in another, or be amorphous.", "method": "Plane-wave PAW DFT. rev-vdW-DF2 made the structures and vibrations, from starts that learned potentials proposed, and r²SCAN+rVV10, optB88-vdW and RPBE are single points on those structures. optB88-vdW is close kin to rev-vdW-DF2, so their agreement shows little, and RPBE has no dispersion, so it binds large fragments too weakly. A star marks what is adsorbed. Each fragment is alone in its cell on a clean face, where a film that grows is crowded and rough. Energies are electronic, with no zero-point energy unless they say so. The slab is Ti24Si48, with its lowest 30 atoms held, in a cell of 1.36 nm² by 22.5 Å, with a dipole correction. Its k-mesh is 2×2 shifted for structures and 3×3 for energies, which are extrapolated from a Gaussian smearing of 0.2 eV. Each energy had a search for lower electronic states. rev-vdW-DF2's also tested for a magnet, and the other methods have spin only where it found one. Free molecules and solids were relaxed in rev-vdW-DF2 too, in cells and meshes of their own, and each method has one cutoff for them and the slab. Atoms count as bonded within 1.22 times the sum of their covalent radii plus 0.1 Å, and hollows of different stacking aren't told apart. Wavenumbers are with the slab held still, so by the reduced mass the stretch of a bond to one of its atoms is too low, by up to about half where that atom is much the lighter.", "search": "The learned potential PET-MAD relaxed 40 starts, which were made by docking it at random sites. It then tried 16 changes to the lowest. Another learned potential relaxed 96 more starts. DFT relaxed 5 of the proposed structures.", "known_errors": ["Against 9 binding energies of H, O and small molecules on Ru, Rh and Ir, derived from measurements, the mean absolute error was 0.33 eV (29% of the mean size) in rev-vdW-DF2, 0.49 (43%) in r²SCAN+rVV10, 0.33 (29%) in optB88-vdW and 0.29 (25%) in RPBE. In rev-vdW-DF2, all of them were too strong. RPBE's error is mostly that of NH₃ and two alkanes, which it binds too weakly or not at all. In rev-vdW-DF2, 7 differences between them of over 0.2 eV (0.61 on average) were 25% off, and 100% had the right sign. So rev-vdW-DF2 missed our pass mark (0.2 eV and 25%, with differences under 50% off and 85% right in sign). Trends between faces are barely tested. No measured case had a halogen, a precursor or a large ligand, or was on Mo or a compound.", "A random 75 early fragments were searched again, about three times as hard and from another seed. In rev-vdW-DF2 that found a state over 0.1 eV lower (3% of a mean formation energy) in 6 of them, by at most 0.8 eV. The larger ones among them had had about 50 to 65 starts on PET-MAD, where later ones have 112."], "first_starts_that_became_something_else_on_PET-MAD": {"HCN* + 2 H*": 1}, "formation_energy_eV": {"reaction": "CH4(g) + NH3(g) → CH3N* + 2 H2(g)", "rev-vdW-DF2": 0.28, "r²SCAN+rVV10": 0.46, "optB88-vdW": 0.21, "RPBE": 1.1, "range": "0.89 eV, 174% of their mean size (0.25 eV without RPBE)", "signs": "agree"}, "in_rev-vdW-DF2": {"bonded": "N to 2 Si and 1 Ti", "bonds_to_the_slab_Å": {"N5–Si(s)": [1.79, 1.84], "N5–Ti(s)": [2.16]}, "own_bonds_Å": {"C1–H2": 1.1, "C1–H3": 1.1, "C1–H4": 1.1, "C1–N5": 1.47}, "bader_charge_e": -1.48, "bader_charges_e": {"C1": 0.33, "H2": 0.02, "H3": 0.01, "H4": 0.02, "N5": -1.86}, "work_function_eV": {"clean": 4.68, "with_it": 4.39}, "d_band_centre_of_the_bonded_atoms_when_clean_eV": 1.13, "largest_move_of_a_slab_atom_Å": 0.36, "wavenumbers_cm-1": "134 165 179 339 397 531 1059 1098 1111 1396 1432 1438 2917 2987 2999", "poses_and_their_eV_above_it_on_the_structures_mesh": [["N to 2 Si and 1 Ti", 0.0], ["N to 1 Si and 1 Ti", 0.19], ["N to 1 Si and 2 Ti", 0.2], ["N to 2 Si and 1 Ti", 0.37]], "structure_Å": "C1 0.00 0.00 2.01; H2 0.64 -0.75 2.50; H3 0.07 0.95 2.57; H4 -1.04 -0.36 2.05; N5 0.40 0.18 0.61; Ti(s) 0.46 -1.30 -0.97; Si(s) -0.65 1.01 -0.65; Si(s) 2.01 0.78 0.08"}, "run_times": ["a search for a fragment's poses with the learned potential PET-MAD (77 atoms): 136 s on 16 vCPUs (AMD EPYC).", "relaxations with a learned potential, and not DFT (77 atoms): 10 s on one shared H100.", "rev-vdW-DF2 relaxation of a slab, 6 runs (72 to 77 atoms): 25 to 231 s each on 16 vCPUs (AMD EPYC).", "rev-vdW-DF2 single point on a slab, with a search for lower electronic states, 3 runs (72 to 77 atoms): 15 to 286 s each on 16 vCPUs (AMD EPYC).", "r²SCAN+rVV10 single point on a slab, with a search for lower electronic states, 2 runs (72 to 77 atoms): 68 to 155 s each on 16 vCPUs (AMD EPYC).", "optB88-vdW single point on a slab, with a search for lower electronic states, 2 runs (72 to 77 atoms): 23 to 43 s each on 16 vCPUs (AMD EPYC).", "RPBE single point on a slab, with a search for lower electronic states, 2 runs (72 to 77 atoms): 31 to 39 s each on 16 vCPUs (AMD EPYC).", "rev-vdW-DF2 force constants of an adsorbate by finite differences in the DFT code (77 atoms): 419 s on 16 vCPUs (AMD EPYC)."]}